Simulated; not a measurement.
{"formula": "Pd2Pt2Au3", "space_group": "C2/m", "property": "plasma frequency and Fermi velocity", "method": {"name": "r²SCAN", "program": "The DFT code and BoltzTraP2 26.3.1", "known_error": "In our tests on 28 metals, its plasma frequencies missed the measured ones by 13% in the median and were mostly too high, most of all in the magnets Fe and FeSn, at 1.7 and 2.6 times the measured."}, "notes": ["BoltzTraP2 interpolated the bands from 3946 irreducible k-points. The sums over the Fermi surface are at 300 K, without spin–orbit coupling. The plasma frequency is Drude's, unscreened. All electrons are taken to have one mean free path λ, which isn't calculated. Correlations that make electrons heavier are left out."], "structure": {"cell": {"a": 12.452, "b": 2.819, "c": 6.928, "beta": 112.11}, "sites": [["Pd", "4i", 0.1426, 0, 0.4319], ["Pt", "4i", 0.4329, 0, 0.2922], ["Au", "2a", 0, 0, 0], ["Au", "4i", 0.2824, 0, 0.8499]], "relaxed_in": "r²SCAN", "starting_structure": "a calculated one from the Alexandria database"}, "values": {"plasma_frequency_eV": 4.83, "rms_fermi_velocity_1e5_m_per_s": 3.89, "resistivity_times_mean_free_path_1e-16_ohm_m2": 9.84, "lowest_plasma_frequency_eV": 4.37, "highest_plasma_frequency_eV": 5.42, "resistivity_times_mean_free_path_along_best_axis_1e-16_ohm_m2": 7.54, "resistivity_times_mean_free_path_along_worst_axis_1e-16_ohm_m2": 11.8}, "ground_state": {"method": "r²SCAN", "program": "dft", "energy_above_hull_meV_per_atom": 69, "magnetic_order": "none"}, "notes_on_the_results": {"notes": ["The plasma frequency is 5.42 eV along b, 4.62 at 7° from the normal to the ab plane and 4.37 at 7° from a, with a root mean square of 4.83. On their own k-mesh, these sums have 0.95 states per eV and atom at the Fermi level.", "The resistivity times λ is 7.54 × 10⁻¹⁶ Ω m² along b, 11.4 at 5° from the normal to the bc plane and 11.8 at 5° from c, with a harmonic mean of 9.84."]}, "run_times": {"this_property": ["r²SCAN single point with band energies, 11 runs (7 atoms, 450 k-points): from 9 s (bands at 205 k-points) to 31 s (bands at 663 k-points) on 16 vCPUs, summing to 3.1 min.", "BoltzTraP2, band interpolation and Boltzmann transport, 3 runs (7 atoms, 10 bands): from 20 s (205 irreducible k-points) to 26 s (1,326 irreducible k-points) on 4 vCPUs (AMD EPYC), summing to 68 s.", "BoltzTraP2, band interpolation and Boltzmann transport (7 atoms, 10 bands, 3,946 irreducible k-points): 62 s on 32 vCPUs (Intel Xeon).", "Together these used 88 vCPU-minutes."]}}